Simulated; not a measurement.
{"formula": "MgZnO2", "space_group": "P3m1", "property": "spin–orbit splittings at the band edges", "method": {"name": "r²SCAN with spin–orbit coupling", "program": "dft", "known_error": "In our tests on 11 semiconductors with no atom heavier than tellurium, r²SCAN's split-off energies were typically 5% under the measured ones (in Carrier and Wei, arXiv:cond-mat/0403409), while its gaps are usually too narrow, and its spin splittings have had only one test against measurement (Sakano et al., arXiv:1205.3005)."}, "notes": ["The bands, and so the gap, were made self-consistent with spin–orbit coupling, with no atom moved.", "The remaining notes are on the crystal's structure and ground state.", "The gap of an oxide of Zn, Cd, In or tetravalent Sn in r²SCAN is often half the real one."], "structure": {"cell": {"a": 3.261, "c": 5.127}, "sites": [["Mg", "1a", 0, 0, 0], ["Zn", "1b", "1/3", "2/3", 0.4939], ["O", "1a", 0, 0, 0.6129], ["O", "1b", "1/3", "2/3", 0.1077]], "relaxed_in": "r²SCAN", "starting_structure": "a calculated one from the Materials Project"}, "values": {"r²SCAN_gap_without_the_coupling_eV": 2.31, "r²SCAN_gap_with_the_coupling_eV": 2.29, "valence_top_at": "Γ", "conduction_bottom_at": "Γ", "valence_spin_splitting_meV": 0, "valence_spin_splitting_coefficient_α_eV_Å": "under 0.05", "conduction_spin_splitting_meV": 0, "conduction_spin_splitting_coefficient_α_eV_Å": "under 0.05"}, "measured": ["Measured on MgZnO2 (alloy, P63mc): band gap 4.5 eV (film).", "Measured on Mg0.5Zn0.5O (alloy): band gap 4.5 eV (film, metastable solid solution)."], "ground_state": {"method": "r²SCAN", "program": "dft", "energy_above_hull_meV_per_atom": 53, "magnetic_order": "none"}, "notes_on_the_results": {"notes": ["Without the coupling, the valence edge at Γ has three levels within 257 meV. With it, the second pair of levels there lies 41 meV lower than the first, and the third 278 meV lower. The closest fit to one threefold level has a split-off energy of 57 meV. That doesn't count as a value, since unrelated levels can fit an energy so far under their spread by chance.", "Without the coupling, the conduction edge isn't a threefold level that lies clear of the other bands, so it gets no split-off energy.", "Spins at the valence edge: the band's two branches lie within 1 meV of each other. Near Γ they have no splitting that is linear in k, or one with a coefficient under 0.05 eV Å.", "Spins at the conduction edge: the band's two branches lie within 1 meV of each other. Near Γ they have no splitting that is linear in k, or one with a coefficient under 0.05 eV Å."]}, "run_times": {"this_property": ["r²SCAN+SOC single point with band energies (4 atoms, 240 k-points, with a search for the band edges): 16 s on 4 vCPUs (AMD EPYC)."]}}